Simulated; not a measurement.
{"formula": "C3H9AlCl3P", "space_group": "P2_1/m", "property": "lattice thermal conductivity", "of": {"temperature_K": 300}, "method": {"name": "the phonons' Boltzmann equation with three-phonon, four-phonon and isotope scattering, and wave-like tunnelling between branches, on forces from r²SCAN+rVV10", "program": "The DFT code, phono3py 4.13 and FourPhonon 1.3, with our own scripts for the force constants", "known_error": "In our tests near 300 K, some in PBEsol, crystals that were too anharmonic for this method or had imaginary modes came out at 0.3 to 4 times the measured value."}, "notes": ["The crystal is taken as perfectly ordered, and any mixing of its elements on one kind of site, as in a solid solution, would usually lower the conductivity, and greatly if their masses differ widely.", "An element's sites are numbered in the order in which the structure lists them.", "Wavevectors q are in the reciprocal axes of the conventional cell.", "The remaining notes are on the crystal's structure and ground state.", "In a crystal of molecules, the gap in r²SCAN+rVV10 was typically 35 to 45% narrower than by G₀W₀ in our tests."], "caution": "Some of these results are doubtful; see the notes after them.", "values": {"conductivity_W_per_m_K": null}, "structure": {"cell": {"a": 6.304, "b": 10.091, "c": 7.616, "beta": 113.31}, "sites": [["Al", "2e", 0.0873, 0.25, 0.0733], ["C", "2e", 0.7654, 0.25, 0.5761], ["C", "4f", 0.2011, 0.1072, 0.7021], ["P", "2e", 0.0599, 0.25, 0.7505], ["H", "2e", 0.7622, 0.25, 0.4318], ["H", "4f", 0.1201, 0.0167, 0.7237], ["H", "4f", 0.1905, 0.1114, 0.5555], ["H", "4f", 0.3236, 0.662, 0.405], ["H", "4f", 0.3819, 0.1066, 0.8013], ["Cl", "2e", 0.7485, 0.25, 0.0738], ["Cl", "4f", 0.2736, 0.0757, 0.2086]], "relaxed_in": "r²SCAN+rVV10", "starting_structure": "a calculated one from the Materials Project"}, "ground_state": {"method": "r²SCAN+rVV10", "program": "dft", "energy_above_hull_meV_per_atom": 0, "magnetic_order": "none"}, "notes_on_the_results": {"notes": ["The conductivity isn't settled, since the calculation gives its phonons a mean width of 62.0% of their frequencies, counting none as over 100%, which is too wide for the method, whose limit is 8%. That width may be the method's error, since the crystal has stiff bonds, with phonons up to 3140 cm⁻¹, and where such bonds swing, as in a molecular ion, this method can overstate four-phonon scattering. Without four-phonon scattering, whose calculated rates are unsure once they are so high, the mean width would be 5.8%. The fitted force constants give no imaginary phonon.", "Much of the heat would pass by tunnelling between modes, which this method overestimates in a crystal of weakly bound layers, chains or molecules. The solution itself came to 3.52 W/(m K), as a mean over directions. That and the figures below may be far off, and count as no values. In our tests, crystals that were too anharmonic mostly came out at 0.4 to 0.9 times their measured conductivities, but CuI at 4 times. The force constants were fitted to the forces in 70 randomly displaced supercells, with Born charges found by perturbation theory with r²SCAN.", "By direction, the solution came to 3.34 W/(m K) along a, 3.50 along b and 3.96 along c, and its principal values are 3.09, 3.50 and 3.99. The lowest lies 9° from the normal to b and c. The lowest isn't settled, since much of it is tunnelling between modes, which this method overestimates across weakly bound layers or chains. The middle principal value, 3.50, may be too high, since 98% of it is tunnelling between modes, which this method overestimates across weakly bound chains or molecules.", "The heat capacity is 1.55 MJ/(m³ K). In displacements as large as classical thermal motion's, the cubic forces are 17% of the harmonic ones. The strongest bonds set that figure, which says little of a loosely held atom. Over all the modes, most of which carry little heat, the phonons' widths are on average 62.0% of their frequencies, and would be 5.8% without four-phonon scattering. Four-phonon collisions make 61% of the scattering of those that carry the heat.", "Half of the heat is carried by phonons below 36 cm⁻¹, and nine tenths below 150, in a spectrum that reaches 3140 and whose widest gap runs from 1462 to 3025. Half is carried by free paths of over 1.4 nm, in modes that hold 1.0% of the heat capacity. Half is carried by phonons that are faster than 1.7 km/s, and half by those that live longer than 0.88 ps. These medians follow whichever modes still carry the heat, so more scattering can raise them.", "By frequency, in steps of 100 cm⁻¹ from zero, the shares of the heat are 89, 2, 0, 0, 2 and 7%. By branch, counted from the lowest at each wavevector, the first 6 carry 21, 32, 18, 4, 3 and 1%, and the other 96 together 21%.", "These are the 8 modes with the largest shares of the heat on this mesh of 175 wavevectors, each with its number of equivalent wavevectors, its frequency, speed and lifetime, and their joint share: branch 2 at q = (1/7, 1/5, −1/5), ×4, 23 cm⁻¹, 2.3 km/s, 2.4 ps, 6.0%; branch 3 at q = (1/7, 0, −1/5), ×2, 36 cm⁻¹, 3.5 km/s, 1.2 ps, 4.4%; branch 2 at q = (0, 1/5, 0), ×2, 13 cm⁻¹, 2.1 km/s, 4.7 ps, 4.0%; branch 2 at q = (1/7, 0, −1/5), ×2, 16 cm⁻¹, 2.0 km/s, 3.3 ps, 3.8%; branch 3 at q = (1/7, 0, 0), ×2, 28 cm⁻¹, 3.1 km/s, 1.1 ps, 2.7%; branch 1 at q = (1/7, 0, 0), ×2, 14 cm⁻¹, 1.6 km/s, 3.6 ps, 2.5%; branch 3 at q = (0, 1/5, 0), ×2, 19 cm⁻¹, 2.6 km/s, 1.6 ps, 2.2%; branch 1 at q = (0, 1/5, 2/5), ×4, 25 cm⁻¹, 2.2 km/s, 1.0 ps, 1.8%. The modes nearest Γ also stand for the longer waves that the mesh misses, so their shares, and those of the lowest frequencies, depend on the mesh. The four-phonon rates are sampled at random, so the lifetime and share of a mode that is scattered mostly that way can be far off.", "It would be 7% higher without four-phonon scattering, the same with one isotope of each element, and the same by relaxation times, which treat every collision as resisting the flow. Tunnelling between modes gives 98% of it, or 3.4 W/(m K), which is left out of the shares of the heat above. In grains of 100 nm, whose walls scatter every phonon, it is 3.52 W/(m K), or 100% as much. That includes 3.4 W/(m K) of tunnelling, which was calculated again with the walls' scattering added to the modes' widths. Of the heat in those grains, tunnelling aside, half is carried below 36 cm⁻¹ and nine tenths below 152, and the lowest three branches carry 71%. Tunnelling isn't calculated again for the mean values without four-phonon scattering and with one isotope of each element, but is held at 3.4 W/(m K).", "By the fitted force constants, the lowest optical mode at Γ is 42 cm⁻¹, with 60% of its kinetic energy on Cl (53% on Cl2), 19% on C (14% on C2) and 11% on Al; and the lowest mode of the waves that double the cell, at q = (0, 0, 1/2), is 15 cm⁻¹, moving the atoms mostly along b, with 44% of its kinetic energy on Cl (24% on Cl2 and 20% on Cl1), 20% on C (12% on C2), 17% on P and 13% on Al. Under 40 cm⁻¹ the fit can be off by tens of cm⁻¹, and can hide a weak instability. A mode can be low because its atoms are heavy, so these shares needn't show which atom is held most loosely.", "At 300 K its phonons are strongly damped. Heat then also shifts their frequencies, which is left out, and can change the value by a third or more. The widths and the four-phonon share may be too high, and the conductivity too low, since the crystal has stiff bonds, with phonons up to 3140 cm⁻¹, and where such bonds swing, as in a molecular ion, this method can overstate four-phonon scattering. Hydrogen's zero-point motion is large, and its effect on the force constants is left out. In our test, r²SCAN gave LiH 1.5 times its measured conductivity, and NaH 3 times a pressed pellet's.", "In its harmonic spectrum, by frozen waves, a mode at Γ or on the zone's boundary is too soft, beside the calculation's noise, to be sure of its frequency or that it's real."]}, "run_times": {"this_property": ["Drawing of randomly displaced supercells: 4 s on 4 vCPUs (AMD EPYC).", "r²SCAN+rVV10 single point, 72 runs: from 5 s (136 atoms, 2 k-points) to 34 s (170 atoms, 6 k-points) on 16 vCPUs, summing to 16 min.", "r²SCAN+rVV10 single point, 2 runs (102 atoms, 1 k-point): 21 to 23 s each on 4 vCPUs (Intel Xeon).", "r²SCAN DFPT permittivity and Born charges with their ground state (34 atoms, 24 k-points, further k-points of its own for the field's response): 12 s on 16 vCPUs (Intel Xeon).", "phono3py and FourPhonon, phonon Boltzmann transport with three-phonon scattering and randomly sampled four-phonon processes, after a fit of force constants to given forces (34 atoms, 175 three-phonon q-points): 13 min on 16 vCPUs (Intel Xeon).", "Together these used 7.7 vCPU-hours."]}}